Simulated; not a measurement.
{"formula": "SrIr2As2", "space_group": "P3_221", "property": "relaxed structure and formation energy", "method": {"name": "r²SCAN", "program": "our DFT code", "known_error": "On compounds other than oxides and halides in our tests, it missed measured formation enthalpies by 0.06 eV per atom and volumes by 1.6% on average. Its competing phases and elements may have used any of our builds. Put on one zero, their energies agreed within 0.13 meV per atom in nine of ten, but about one magnetic run in fifty ended in another state."}, "notes": ["A learned potential took the relaxation's first steps, and DFT finished it. No distortion of lower symmetry was looked for, except any that an order of spins or orbitals brings, so the crystal may be unstable against one.", "The values with spin–orbit coupling rest on a further run, with no atom moved. All the others leave it out. In our tests on six compounds, our DFT code and VASP differed by 0.01 eV per atom on average in the coupling's effect on the formation energy.", "The hull is built from a list of measured and predicted phases of these elements, in the same method. Most of those were relaxed by a learned potential and then loosely by DFT, which in a few left the potential's cell as it was.", "In our tests the cohesive energies of 22 transition metals missed by 0.4 eV per atom on average, and a compound carries its elements' errors in proportion.", "A label such as Ir1 counts that element's sites, in the structure's order.", "The formation energy is relative to fcc Sr (ferromagnetic in r²SCAN, unlike the real metal; the moments lower that metal by about 8 meV per Sr atom), fcc Ir and black As (not its usual form).", "Its two gaps alone don't show whether spin–orbit coupling has inverted the bands."], "caution": "Some of these results are doubtful; see the notes after them.", "structure": {"cell": {"a": 6.99, "c": 7.342}, "sites": [["Sr", "3a", 0.3977, 0, "2/3"], ["Ir", "3a", 0.8734, 0, "2/3"], ["Ir", "3b", 0.4853, 0, "1/6"], ["As", "6c", 0.119, 0.7784, 0.0439]], "relaxed_in": "r²SCAN", "before_relaxation": {"source": "a guess, made by putting other elements into another crystal's structure, and relaxing or resizing it with learned potentials", "space_group": "P3_221", "cell": {"a": 7.008, "c": 7.369}, "sites": [["Sr", "3a", 0.3948, 0, "2/3"], ["Ir", "3a", 0.87, 0, "2/3"], ["Ir", "3b", 0.4915, 0, "1/6"], ["As", "6c", 0.121, 0.7812, 0.0467]]}}, "values": {"formation_energy_eV_per_atom": -0.725, "energy_above_hull_meV_per_atom": 0, "cohesive_energy_eV_per_atom": 5.08, "band_gap_eV": 0.25, "gap_is_direct": false, "least_direct_gap_eV": 0.29, "density_g_per_cm3": 9.97, "volume_Å3_per_atom": 20.71, "magnetic_order": "none", "formation_energy_with_spin_orbit_eV_per_atom": -0.703, "band_gap_with_spin_orbit_eV": 0.15, "least_direct_gap_with_spin_orbit_eV": 0.22, "dimensions_of_bonding": 3, "is_polar": false, "nearest_neighbours_Å": {"Ir–As": 2.36, "Sr–As": 3.17}, "neighbours": {"Sr": "6 As (2 at 3.17, 2 at 3.20 and 2 at 3.29 Å)", "Ir1": "4 As (2 at 2.43 and 2 at 2.49 Å) and 2 Ir at 2.89 Å [IrAs₄, with angles of 82, 118, 126 and 129°]", "Ir2": "4 As (2 at 2.36 and 2 at 2.41 Å) [IrAs₄, with angles of 84, 93, 116 and 126°]", "As": "4 Ir at 2.36 to 2.49 Å and 3 Sr (1 at 3.17, 1 at 3.20 and 1 at 3.29 Å)"}, "shortest_distances_of_other_pairs_Å": {"Sr–Ir": 3.32}, "lowest_mixture_of_other_formulas": [{"formula": "SrIrAs", "space_group": "P2_13", "share_of_atoms": 0.6, "formation_energy_eV_per_atom": -0.902, "structure_is_by_analogy": true}, {"formula": "IrAs2", "space_group": "P2_1/c", "share_of_atoms": 0.3, "formation_energy_eV_per_atom": -0.555, "structure_is_from": "the Materials Project"}, {"formula": "Ir", "share_of_atoms": 0.1}], "energy_above_that_mixture_meV_per_atom": -18}, "notes_on_the_results": {"notes": ["With a gap as narrow as this crystal's, r²SCAN can put the wrong valley lowest, as it does in Ge.", "Through its 6 As, Sr shares edges with 2 Sr and 8 Ir, and corners with 8 Sr (Sr–As–Sr 88 to 143°) and 8 Ir. Through its 4 As, Ir1 shares edges with 4 Sr and 4 Ir, and corners with 4 Sr and 4 Ir (Ir–As–Ir 127 to 140°). Through its 4 As, Ir2 shares edges with 4 Sr and 2 Ir, and corners with 4 Sr and 8 Ir (Ir–As–Ir 127 to 140°).", "Another structure of this formula, one from Alexandria in space group Pnma, lies 17 meV per atom above the crystal.", "The relaxed crystal is itself among the listed phases, one built by analogy with a form of SrIr₂P₂.", "No moments survive from a start with parallel spins.", "The band gap is indirect, from a point near k = (0.24, 0, 0.11) to a point near k = (0, 0.27, 0.23). At their nearest, the two edges' k-points lie 0.28 Å⁻¹ apart. The least direct gap lies at a point near k = (0.21, 0, 0.12). Here k is in the reciprocal axes of the conventional cell.", "In r²SCAN, a gap as narrow as this crystal's is often half the real one, or less."]}, "run_times": {"relaxation_and_ground_state": ["The learned potential PET-MAD, first guess at the structure, which DFT may not use (15 atoms): 15 s on 4 vCPUs (AMD EPYC).", "Our DFT code, r²SCAN single point, 6 runs (15 atoms): from 21 s (48 k-points, light settings) to 48 s (144 k-points) on 4 vCPUs (Intel Xeon), summing to 3.5 min.", "Our DFT code, r²SCAN relaxation (15 atoms, 4×4×4 k-mesh, 5 steps): 13 s on 16 vCPUs (Intel Xeon).", "Our DFT code, r²SCAN single point with band energies, 2 runs (15 atoms, 5×5×5 k-mesh): 31 s (bands at 76 k-points) and 35 s (bands at 35 k-points) on 16 vCPUs (Intel Xeon).", "Our DFT code, r²SCAN single point with band energies (15 atoms, 5×5×5 k-mesh, bands at 11 k-points): 57 s on 4 vCPUs (Intel Xeon).", "Our DFT code, r²SCAN+SOC single point with band energies, 2 runs (15 atoms, 48 k-points): 24 s (bands at 10 k-points) and 32 s (with a search for the band edges over many further k-points) on 16 vCPUs (Intel Xeon).", "Together these used 55 vCPU-minutes."]}}